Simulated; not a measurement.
{"formula": "Sr2Ir12Si7", "space_group": "P-3", "property": "relaxed structure and formation energy", "method": {"name": "r²SCAN", "program": "our DFT code", "known_error": "On alloys and other crystals with few anions or none in our tests, it missed measured formation enthalpies by 0.05 eV per atom and volumes by 1.5% on average. Its competing phases and elements may have used any of our builds. Put on one zero, their energies agreed within 0.13 meV per atom in nine of ten, but about one magnetic run in fifty ended in another state."}, "notes": ["A learned potential took the relaxation's first steps, and DFT finished it. No distortion of lower symmetry was looked for, except any that an order of spins or orbitals brings, so the crystal may be unstable against one.", "The values with spin–orbit coupling rest on a further run, with no atom moved. All the others leave it out. In our tests on six compounds, our DFT code and VASP differed by 0.01 eV per atom on average in the coupling's effect on the formation energy.", "The hull is built from a list of measured and predicted phases of these elements, in the same method. Most of those were relaxed by a learned potential and then loosely by DFT, which in a few left the potential's cell as it was.", "In our tests the cohesive energies of 22 transition metals missed by 0.4 eV per atom on average, and a compound carries its elements' errors in proportion.", "The states at the Fermi level are averaged over about 0.1 eV.", "A label such as Ir1 counts that element's sites, in the structure's order.", "The formation energy is relative to fcc Sr (ferromagnetic in r²SCAN, unlike the real metal; the moments lower that metal by about 8 meV per Sr atom), fcc Ir and diamond Si."], "caution": "Some of these results are doubtful; see the notes after them.", "structure": {"cell": {"a": 9.754, "c": 3.907}, "sites": [["Sr", "2d", "1/3", "2/3", 0.2489], ["Ir", "6g", 0.0564, 0.4381, 0.7487], ["Ir", "6g", 0.1144, 0.2571, 0.2468], ["Si", "1a", 0, 0, 0], ["Si", "6g", 0.1111, 0.7095, 0.7491]], "relaxed_in": "r²SCAN", "before_relaxation": {"source": "a guess, made by putting other elements into another crystal's structure, and relaxing or resizing it with learned potentials", "space_group": "P-3", "cell": {"a": 9.744, "c": 3.922}, "sites": [["Sr", "2d", "1/3", "2/3", 0.2489], ["Ir", "6g", 0.0547, 0.4346, 0.7481], ["Ir", "6g", 0.1127, 0.2572, 0.2445], ["Si", "1a", 0, 0, 0], ["Si", "6g", 0.1115, 0.7084, 0.7497]]}}, "values": {"formation_energy_eV_per_atom": -0.735, "energy_above_hull_meV_per_atom": 0, "cohesive_energy_eV_per_atom": 6.53, "band_gap_eV": 0.0, "states_at_fermi_level_per_eV_per_atom": 0.39, "unenhanced_sommerfeld_coefficient_mJ_per_K2_per_mol_of_atoms": 0.92, "density_g_per_cm3": 13.82, "volume_Å3_per_atom": 15.33, "magnetic_order": "none", "formation_energy_with_spin_orbit_eV_per_atom": -0.711, "band_gap_with_spin_orbit_eV": 0.0, "states_at_fermi_level_with_spin_orbit_per_eV_per_atom": 0.46, "dimensions_of_bonding": 3, "is_polar": false, "nearest_neighbours_Å": {"Ir–Si": 2.38, "Sr–Si": 3.1}, "neighbours": {"Sr": "6 Si at 3.10 Å and 12 Ir (6 at 3.17, 3 at 3.41 and 3 at 3.46 Å)", "Ir1": "4 Si (1 at 2.43, 2 at 2.48 and 1 at 2.50 Å), 5 Ir at 2.76 to 2.88 Å and 3 Sr (2 at 3.17 and 1 at 3.41 Å)", "Ir2": "4 Si (2 at 2.38, 1 at 2.51 and 1 at 2.52 Å), 7 Ir at 2.76 to 2.94 Å and 1 Sr at 3.46 Å", "Si1": "6 Ir at 2.38 Å", "Si2": "7 Ir at 2.38 to 2.52 Å and 2 Sr at 3.10 Å"}, "shortest_distances_of_other_pairs_Å": {"Si–Si": 3.64, "Sr–Sr": 3.91}, "lowest_mixture_of_other_formulas": [{"formula": "SrIr3Si2", "space_group": "Imma", "share_of_atoms": 0.571, "formation_energy_eV_per_atom": -0.841, "structure_is_by_analogy": true}, {"formula": "Ir3Si2", "space_group": "P-3m1", "share_of_atoms": 0.357, "formation_energy_eV_per_atom": -0.68, "structure_is_by_analogy": true}, {"formula": "Ir", "share_of_atoms": 0.071}], "energy_above_that_mixture_meV_per_atom": -12}, "notes_on_the_results": {"notes": ["Learned potentials relaxed some other structures of this formula and put them higher, and DFT didn't calculate them, so one may still be lower. The nearest is in space group P-6, and is estimated to lie about 5 meV per atom higher.", "The relaxed crystal is itself among the listed phases, one built by analogy with a form of Dy₂Ir₁₂Si₇.", "No lower state came from starting with parallel spins."]}, "run_times": {"relaxation_and_ground_state": ["The learned potential PET-MAD, first guess at the structure, which DFT may not use (21 atoms): 15 s on 4 vCPUs (AMD EPYC).", "Our DFT code, r²SCAN single point (21 atoms, 36 k-points, spin-polarised): 43 s on 4 vCPUs (Intel Xeon).", "Our DFT code, r²SCAN single point, 4 runs (21 atoms): from 8 s (144 k-points, spin-polarised, light settings) to 26 s (325 k-points) on 16 vCPUs, summing to 64 s.", "Our DFT code, r²SCAN relaxation (21 atoms, 144 k-points, 6 steps): 10 s on 16 vCPUs (AMD EPYC).", "Our DFT code, r²SCAN single point with band energies (21 atoms, 160 k-points, bands at 128 k-points): 34 s on 16 vCPUs (Intel Xeon).", "Our DFT code, r²SCAN single point with density of states (21 atoms, 81 k-points, 648-point k-mesh for the density of states): 18 s on 16 vCPUs (Intel Xeon).", "Our DFT code, r²SCAN+SOC single point with density of states (21 atoms, 81 k-points, 648-point k-mesh for the density of states): 65 s on 16 vCPUs (Intel Xeon).", "Together these used 55 vCPU-minutes."]}}